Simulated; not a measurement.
{"formula": "RbCaBi", "space_group": "P4/nmm", "property": "Bader charges", "method": {"name": "r²SCAN+rVV10, with Bader's analysis of the density", "program": "our DFT code", "known_error": "In our tests on over 100 crystals, our DFT code's and VASP's mean charges of an element differed by 0.01 e in the median, and by about 0.3 e at most, in perchlorates, where our DFT code's match a calculation with all the electrons."}, "notes": ["A Bader charge is not an oxidation state: in a salt it's usually smaller, and in an alloy it also counts how the atoms share the space.", "Our own script averages the atoms' charges, and gives any maximum of the density on a bond between two like atoms of a non-metal or metalloid to those atoms.", "The values leave out spin–orbit coupling.", "The remaining notes are on the crystal's structure and ground state.", "Without spin–orbit coupling, the gap in r²SCAN+rVV10 of a compound of Pb, Bi or Po can be far wider than the real one, as it is in PbTe and Bi₂Te₃.", "With spin–orbit coupling a gap in r²SCAN+rVV10 is usually too narrow, so it needn't be nearer the real one than the gap without."], "structure": {"origin_choice": 2, "cell": {"a": 5.421, "c": 8.583}, "sites": [["Rb", "2c", 0.25, 0.25, 0.3636], ["Ca", "2a", 0.75, 0.25, 0], ["Bi", "2c", 0.25, 0.25, 0.7991]], "relaxed_in": "r²SCAN+rVV10", "starting_structure": "a calculated one, made by putting other elements into a structure from the Materials Project or the Crystallography Open Database and relaxing it with the learned potential PET-OMat"}, "values": {"mean_charges_e": {"Rb": 0.73, "Ca": 1.35, "Bi": -2.07}, "mean_basin_volumes_Å3": {"Rb": 35.0, "Ca": 17.3, "Bi": 72.9}}, "ground_state": {"method": "r²SCAN+rVV10", "program": "our DFT code", "energy_above_hull_meV_per_atom": 0, "magnetic_order": "none"}, "run_times": {"this_property": ["Our DFT code, r²SCAN+rVV10 single point with Bader charges (6 atoms, 150 k-points): 17 s on 4 vCPUs (Intel Xeon)."]}}